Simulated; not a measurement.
{"formula": "ScNi2Sb2", "space_group": "P4/nmm", "property": "Mössbauer parameters", "of": {"nucleus": "121Sb"}, "method": {"name": "r²SCAN", "program": "dft", "known_error": "In our tests its isomer shifts missed 16 measured ones by 0.5 mm/s on average, and its quadrupole couplings missed 83 measured ones of various elements, three of them Sb's, by 10% in the median."}, "notes": ["The parameters are for atoms at rest. The coupling is eQVzz, for a tabulated quadrupole moment Q of −543 mb (Stone, IAEA, INDC(NDS)-0833, 2021). A site's number counts its element's sites in the structure's order.", "The isomer shift is against InSb, from the density at the nucleus by a straight line that is fitted to measured shifts. In our tests that line put InSb itself at +0.47 mm/s, and not at zero. How well it ranks similar crystals hasn't been tested.", "Spin–orbit coupling is left out, which can move the gradients at and beside Sb. In our tests it moved some heavy elements' by next to nothing, and Bi's in Bi₂Se₃ by over half."], "caution": "The crystal's structure or ground state is in some doubt; see the notes after the results.", "values": {"sites": {"Sb1": {"isomer_shift_mm_per_s": -0.07, "quadrupole_coupling_mm_per_s": 7.96, "Vzz_1e21_V_per_m2": -18.2, "asymmetry": 0, "Vzz_axis": "along c"}, "Sb2": {"isomer_shift_mm_per_s": 2.82, "quadrupole_coupling_mm_per_s": 2.23, "Vzz_1e21_V_per_m2": -5.09, "asymmetry": 0, "Vzz_axis": "along c (towards a neighbouring Ni)"}}, "mean_isomer_shift_mm_per_s": 1.38}, "structure": {"origin_choice": 2, "cell": {"a": 4.243, "c": 10.39}, "sites": [["Sc", "2c", 0.25, 0.25, 0.1975], ["Ni", "2a", 0.75, 0.25, 0], ["Ni", "2c", 0.25, 0.25, 0.6339], ["Sb", "2b", 0.75, 0.25, 0.5], ["Sb", "2c", 0.25, 0.25, 0.8679]], "relaxed_in": "r²SCAN", "starting_structure": "a guess, made by putting other elements into a known structure and scaling its cell"}, "ground_state": {"method": "r²SCAN", "program": "dft", "energy_above_hull_meV_per_atom": 281, "magnetic_order": "none"}, "notes_on_the_results": {"notes": ["By Löwdin's projections, Sb1's valence shell holds 1.68 s and 3.52 p electrons, of which the p orbital along the axis of Vzz holds 1.39 electrons, and the two across it 1.06 each on average; Sb2's valence shell holds 1.56 s and 3.98 p electrons, of which the p orbital along the axis of Vzz holds 1.34 electrons, and the two across it 1.32 each on average. These counts move charge from anions to cations, so they compare only between sites with like neighbours, and to about 0.03 electron. They can explain a change of tens of percent in a gradient, but no smaller one. In a few test crystals an s electron was worth about −19 mm/s of shift, and a p electron +1.", "The remaining notes are on the crystal's structure and ground state.", "The crystal's relaxation moved far from the starting structure."]}, "run_times": {"this_property": ["r²SCAN single point with electric field gradients (10 atoms, 2,250 k-points): 36 s on 16 vCPUs (Intel Xeon).", "r²SCAN single point with electric field gradients (10 atoms, 968 k-points): 21 s on 4 vCPUs (AMD EPYC).", "r²SCAN single point (10 atoms, 486 k-points): 47 s on 4 vCPUs (Intel Xeon).", "Together these used 14 vCPU-minutes."]}}